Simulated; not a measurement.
{"formula": "KNaAuSb", "space_group": "Amm2", "property": "spin–orbit splittings at the band edges", "method": {"name": "r²SCAN with spin–orbit coupling", "program": "dft", "known_error": "In our tests on 11 semiconductors with no atom heavier than tellurium, r²SCAN's split-off energies were typically 5% under the measured ones (in Carrier and Wei, arXiv:cond-mat/0403409), while its gaps are usually too narrow, and its spin splittings have had only one test against measurement (Sakano et al., arXiv:1205.3005)."}, "notes": ["The bands, and so the gap, were made self-consistent with spin–orbit coupling, with no atom moved.", "Coordinates of k are in the reciprocal axes of the conventional cell.", "The remaining notes are on the crystal's structure and ground state.", "Without spin–orbit coupling, a narrow gap in r²SCAN+rVV10 of a compound of Sb, Te, Hg or Tl can be too wide as well as too narrow."], "values": {"r²SCAN_gap_without_the_coupling_eV": 0.73, "r²SCAN_gap_with_the_coupling_eV": 0.64, "valence_top_at": "zone-boundary point k = (0, 1, 0)", "conduction_bottom_at": "near k = (0.01, 0, 0)", "valence_spin_splitting_meV": 0, "valence_spin_splitting_coefficient_α_eV_Å": 0.06, "conduction_spin_splitting_meV": 20, "conduction_spin_splitting_coefficient_α_eV_Å": 0.92}, "structure": {"cell": {"a": 6.115, "b": 9.906, "c": 7.754}, "sites": [["K", "4d", 0, 0.1751, 0], ["Na", "4e", 0.5, 0.1702, 0.3344], ["Au", "4c", 0.2525, 0, 0.6562], ["Sb", "2a", 0, 0, 0.3773], ["Sb", "2b", 0.5, 0, 0.9398]], "relaxed_in": "r²SCAN+rVV10", "starting_structure": "a calculated one from the Open Quantum Materials Database"}, "ground_state": {"method": "r²SCAN+rVV10", "program": "dft", "energy_above_hull_meV_per_atom": 37, "magnetic_order": "none"}, "notes_on_the_results": {"notes": ["Without the coupling, neither edge is a threefold level that lies clear of the other bands, so no split-off energy is given.", "Spins at the valence edge: the band's two branches lie within 1 meV of each other. Near the zone-boundary point k = (0, 1, 0) they part by 2αk, with a linear coefficient α of 0.06 eV Å along [0 1 0] and next to nothing across it. The spins keep mostly to one axis, along [1 0 0]. Their component along it makes up 100% of their squared length, with each direction of k weighted by its splitting squared. Rashba's pattern makes up 53% of the spins' squared length, with the same weights.", "Spins at the conduction edge: the band's two branches lie 20 meV apart. The edge lies 0.011 Å⁻¹ from Γ, where time reversal makes them meet, and 5.7 meV lower than the band there. Near Γ they part by 2αk, with a linear coefficient α of 0.92 eV Å along [1 0 0] and next to nothing across it. The spins keep mostly to one axis, along [0 1 0]. Their component along it makes up 100% of their squared length, with each direction of k weighted by its splitting squared. Rashba's pattern makes up 52% of the spins' squared length, with the same weights."]}, "run_times": {"this_property": ["r²SCAN single point, 2 runs (8 atoms): 15 s (36 k-points) and 36 s (150 k-points) on 4 vCPUs (Intel Xeon).", "r²SCAN single point with band energies (8 atoms, 96 k-points, bands at 115 k-points): 20 s on 16 vCPUs (Intel Xeon).", "r²SCAN single point with band energies (8 atoms, 96 k-points, bands at 20 k-points): 31 s on 4 vCPUs (Intel Xeon).", "r²SCAN+SOC single point with band energies (8 atoms, 72 k-points, with a search for the band edges over many further k-points): 46 s on 16 vCPUs (Intel Xeon).", "Together these used 23 vCPU-minutes."]}}